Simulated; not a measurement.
{"formula": "Zr8N7", "space_group": "C2/m", "property": "Bader charges", "method": {"name": "r²SCAN, with Bader's analysis of the density", "program": "our DFT code", "known_error": "In our tests on over 100 crystals, our DFT code's and VASP's mean charges of an element differed by 0.01 e in the median, and by about 0.3 e at most, in perchlorates, where our DFT code's match a calculation with all the electrons."}, "notes": ["Sites are numbered by element in the order of the structure's list, and are given only where an element's atoms differ by 0.05 e or more.", "A Bader charge is not an oxidation state: in a salt it's usually smaller, and in an alloy it also counts how the atoms share the space.", "Our own script averages the atoms' charges, and gives any maximum of the density on a bond between two like atoms of a non-metal or metalloid to those atoms.", "Electrons between the atoms, as in an electride, count as an atom's unless the density has a maximum there."], "structure": {"cell": {"a": 11.255, "b": 6.495, "c": 5.617, "beta": 109.68}, "sites": [["Zr", "4i", 0.1248, 0, 0.749], ["Zr", "4i", 0.3722, 0, 0.2579], ["Zr", "8j", 0.1273, 0.2441, 0.2563], ["N", "2a", 0, 0, 0], ["N", "4e", 0.25, 0.25, 0], ["N", "4h", 0, 0.2486, 0.5], ["N", "4i", 0.249, 0, 0.4987]], "relaxed_in": "r²SCAN", "starting_structure": "a calculated one from the Open Quantum Materials Database"}, "values": {"mean_charges_e": {"Zr": 1.74, "N": -1.98}, "charges_of_unlike_sites_e": {"Zr1": 2.01, "Zr2": 1.66, "Zr3": 1.64}, "mean_basin_volumes_Å3": {"Zr": 13.1, "N": 12.6}}, "ground_state": {"method": "r²SCAN", "program": "our DFT code", "energy_above_hull_meV_per_atom": 1, "magnetic_order": "none"}, "run_times": {"this_property": ["Our DFT code, r²SCAN single point with Bader charges (15 atoms, 480 k-points): 16 s on 16 vCPUs (AMD EPYC)."]}}